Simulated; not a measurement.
{"material": "amorphous Ta₇₅P₂₅", "nominal_atomic_percent": {"P": 25.0, "Ta": 75.0}, "how_its_cells_were_made": "The learned potential PET-MAD-S 1.6 cooled 6 melts of about 100 atoms (starting temperature 3100 to 3500 K) at 34 to 38 K/ps, with its pressure corrected to DFT's, to 45% of their starting temperature, and then to 300 K in a few ps. VASP, in r²SCAN at one k-point, without spin, then relaxed each glass's atoms and volume at 0 K. So fast a quench leaves more disorder than a real glass has, and the composition may really crystallise or unmix.", "cell": "Number 3 of 6. One cell's values scatter about the glass's.", "atoms_in_the_cell": {"P": 25, "Ta": 75}, "structure": {"method": "A learned potential's quench, relaxed in r²SCAN by VASP.", "cubic_cell_side_angstrom": 11.905, "positions_angstrom": {"P": [[11.49, 0.51, 6.97], [3.33, 2.12, 1.7], [10.36, 5.08, 8.64], [6.76, 7.48, 11.23], [10.06, 1.18, 11.5], [0.08, 8.32, 6.87], [7.1, 2.14, 1.56], [6.51, 10.51, 1.53], [0.64, 2.85, 11.27], [2.92, 7.03, 0.94], [0.55, 3.84, 5.23], [10.0, 9.1, 5.58], [9.14, 5.05, 1.85], [2.29, 11.87, 9.47], [2.21, 8.53, 5.57], [11.83, 6.83, 11.63], [6.37, 7.77, 7.67], [6.45, 6.31, 4.09], [0.15, 10.11, 2.9], [4.3, 5.73, 7.13], [5.57, 10.0, 5.26], [3.67, 2.28, 5.55], [3.23, 10.6, 1.24], [6.8, 1.81, 8.46], [9.09, 4.69, 5.66]], "Ta": [[9.31, 11.07, 10.31], [4.9, 8.67, 0.87], [2.12, 9.69, 7.93], [10.34, 7.25, 1.81], [6.45, 5.82, 9.29], [7.66, 4.23, 11.84], [10.55, 10.23, 7.95], [7.56, 11.37, 8.24], [10.18, 3.25, 10.34], [1.17, 6.05, 2.26], [11.83, 2.93, 7.62], [11.49, 5.79, 6.5], [4.66, 7.68, 5.57], [2.44, 2.64, 9.47], [7.6, 3.98, 3.53], [4.92, 5.89, 11.75], [3.57, 5.2, 9.46], [5.03, 3.34, 7.66], [3.54, 10.21, 10.74], [4.24, 6.2, 2.82], [4.81, 0.6, 9.44], [2.33, 4.07, 7.02], [2.2, 0.81, 11.8], [8.95, 6.83, 7.58], [8.22, 8.85, 0.77], [7.89, 0.85, 3.65], [9.62, 2.5, 1.7], [2.07, 7.58, 10.48], [5.19, 0.57, 0.69], [2.62, 3.62, 3.59], [10.18, 2.45, 5.14], [8.04, 8.69, 9.41], [5.55, 0.5, 6.12], [7.51, 2.51, 6.0], [4.84, 4.47, 4.96], [2.99, 8.68, 3.18], [10.57, 9.06, 11.51], [8.61, 11.67, 1.13], [2.82, 0.86, 7.33], [10.88, 4.92, 3.66], [2.62, 4.27, 0.39], [0.31, 10.52, 5.37], [9.35, 6.3, 10.76], [1.19, 8.87, 1.06], [5.21, 3.24, 10.55], [4.75, 8.01, 9.64], [3.21, 10.86, 5.45], [5.23, 1.87, 3.61], [0.68, 10.2, 10.31], [9.41, 1.49, 8.08], [11.8, 0.86, 9.71], [11.82, 7.86, 4.21], [9.23, 11.67, 5.77], [0.68, 2.5, 1.98], [2.08, 6.09, 4.94], [6.41, 10.43, 10.84], [9.55, 9.86, 3.29], [11.29, 7.56, 9.05], [10.9, 0.49, 3.34], [6.87, 5.54, 6.41], [11.54, 11.59, 0.79], [7.59, 1.5, 10.86], [6.5, 8.7, 3.34], [7.7, 9.26, 6.2], [8.94, 6.96, 4.51], [11.25, 4.59, 0.59], [1.98, 0.04, 2.93], [2.18, 6.95, 7.7], [5.13, 10.13, 7.84], [1.16, 1.44, 5.18], [7.1, 6.45, 1.66], [8.06, 3.94, 8.67], [5.19, 3.87, 1.7], [0.72, 5.06, 9.66], [4.8, 11.05, 3.19]]}}, "density": {"method": "The volume that VASP's r²SCAN gave after the learned potential's quench.", "known_error": "Against 31 measured amorphous metals it was 3% high on average, and its root-mean-square error in a change was 9%.", "g_per_cm3": 14.1}, "resistivity": {"method": "Calculated by the Kubo–Greenwood formula, in r²SCAN without spin, by our plane-wave PAW DFT code, at 500 eV on a shifted 3×3×3 mesh. The formula's delta function is broadened to a half-width of 0.1 eV at 1/e of its height. The conductivity is averaged over the axes. The structure is VASP's relaxed one, with no thermal motion, so the temperature enters only by the Fermi function. Spin–orbit coupling, localisation beyond the cell, and a real sample's impurities, voids and surfaces are left out.", "known_error": "It narrowly missed our bar on 93 measured amorphous metals with under 40% of Mn, Fe and Co. It was about 10% low on average, and the root-mean-square error of the logarithm was 26% (32% among films), against 53% for one constant. By a split made afterwards, the 71 that are based on transition metals give 21% against 28%, with 83% of clearly different pairs in the right order, where our bar is 85%. All ten that measure over 300 µΩ cm came out at 0.4 to 0.7 of that. Only one of the 93 held nitrogen, and none was a boride or phosphide of an early transition metal.", "at_300_k_microohm_cm": 187.0, "at_other_broadenings_microohm_cm": {"0.05 eV": 188.0, "0.2 eV": 183.0, "0.4 eV": 171.0}, "notes_on_the_results": {"cautions": ["Among the checked alloys that were calculated at 100 to 200 µΩ cm, one constant did as well as this method (22%), so a small difference from another such alloy may not be real."]}}, "density_of_states": {"method": "Our sums over the same levels, in r²SCAN without spin, by our plane-wave PAW DFT code, each broadened by exp(−x²/s²) with s = 0.15 eV, and counting both spins.", "known_error": "It wasn't checked against measurements. A measured Sommerfeld coefficient is larger than the bare one, by the electrons' coupling to vibrations and spins.", "at_the_fermi_level_per_ev_and_atom": 0.55}, "run_times": ["r²SCAN ground state and Kubo–Greenwood sums in our DFT code (100 atoms): 321 s on 16 vCPUs (AMD EPYC)."]}